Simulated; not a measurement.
{"fragment": "Br2", "formula": "Br2", "face": "TaSi₂(10-12)", "about": "Part of a network of reactions for the thermal atomic layer deposition of TaSi2 on itself. The slab was cut from the crystal at rev-vdW-DF2's lattice (a = 4.800, c = 6.586 Å), and is 7.6 Å thick, with its lowest 52% of atoms held and Si outermost. In rev-vdW-DF2 it had the lowest surface energy of 24 endings of 6 low-index faces that aren't polar, each in its smallest cell, at chemical potentials midway between those of the film's equilibria with its two neighbouring solids. In rev-vdW-DF2's tests of this slab with Cl, CO and an adatom, a finer k-mesh than the energies' moved an energy of adsorption by up to 0.009 eV (0.6%), a wider cell (where the site was the same) by 0.01 eV (0.7%), and more held layers by 0.06 eV (3.8%), where the percentages are of those energies' mean size.", "method": "Plane-wave PAW DFT. rev-vdW-DF2 made the structures and vibrations, from starts that learned potentials proposed, and r²SCAN+rVV10, optB88-vdW and RPBE are single points on those structures. optB88-vdW is close kin to rev-vdW-DF2, so their agreement shows little, and RPBE has no dispersion, so it binds large fragments too weakly. A star marks what is adsorbed. Each fragment is alone in its cell on a clean face, where a film that grows is crowded and rough. Energies are electronic, with no zero-point energy unless they say so. The slab is Ta27Si60, with its lowest 45 atoms held, in a cell of 1.53 nm² by 25 Å, with a dipole correction. Its k-mesh is 2×2 shifted for structures and 3×3 shifted for energies, which are extrapolated from a Gaussian smearing of 0.2 eV. Each energy had a search for lower electronic states. rev-vdW-DF2's also tested for a magnet, and the other methods have spin only where it found one. Free molecules and solids were relaxed in rev-vdW-DF2 too, in cells and meshes of their own, and each method has one cutoff for them and the slab. Atoms count as bonded within 1.22 times the sum of their covalent radii plus 0.1 Å, and hollows of different stacking aren't told apart. Wavenumbers are with the slab held still, so by the reduced mass the stretch of a bond to one of its atoms is too low, by up to about half where that atom is much the lighter.", "search": "The learned potential PET-MAD relaxed 40 starts, which were made by docking it at random sites. It then tried 16 changes to the lowest. Another learned potential relaxed 48 more starts. DFT relaxed 2 of the proposed structures.", "known_errors": ["Against 9 binding energies of H, O and small molecules on Ru, Rh and Ir, derived from measurements, the mean absolute error was 0.33 eV (29% of the mean size) in rev-vdW-DF2, 0.49 (43%) in r²SCAN+rVV10, 0.33 (29%) in optB88-vdW and 0.29 (25%) in RPBE. In rev-vdW-DF2, all of them were too strong. RPBE's error is mostly that of NH₃ and two alkanes, which it binds too weakly or not at all. In rev-vdW-DF2, 7 differences between them of over 0.2 eV (0.61 on average) were 25% off, and 100% had the right sign. So rev-vdW-DF2 missed our pass mark (0.2 eV and 25%, with differences under 50% off and 85% right in sign). Trends between faces are barely tested. No measured case had a halogen, a precursor or a large ligand, or was on Mo or a compound.", "A random 75 early fragments were searched again, about three times as hard and from another seed. In rev-vdW-DF2 that found a state over 0.1 eV lower (3% of a mean formation energy) in 6 of them, by at most 0.8 eV. The larger ones among them had had about 50 to 65 starts on PET-MAD, where later ones have 112."], "first_starts_that_became_something_else_on_PET-MAD": {"2 Br*": 36}, "outcome": "No minimum was found in which it stays whole. In rev-vdW-DF2 the lowest of its starts relaxed to 2 Br*.", "run_times": ["a search for a fragment's poses with the learned potential PET-MAD (89 atoms): 265 s on 16 vCPUs (AMD EPYC).", "relaxations with a learned potential, and not DFT (89 atoms): 9 s on one shared H100.", "rev-vdW-DF2 relaxation of a slab, 3 runs (87 to 89 atoms): 36 to 479 s each on 16 vCPUs (AMD EPYC, Intel Xeon).", "rev-vdW-DF2 single point on a slab, with a search for lower electronic states, 2 runs (87 atoms): 24 to 328 s each on 16 vCPUs (AMD EPYC).", "r²SCAN+rVV10 single point on a slab, with a search for lower electronic states (87 atoms): 135 s on 16 vCPUs (AMD EPYC).", "optB88-vdW single point on a slab, with a search for lower electronic states (87 atoms): 43 s on 16 vCPUs (AMD EPYC).", "RPBE single point on a slab, with a search for lower electronic states (87 atoms): 48 s on 16 vCPUs (AMD EPYC)."]}